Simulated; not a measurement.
{"material": "amorphous Al₂O₃", "defect": "Au in place of Al", "method": "These results are calculated by density functional theory, in the hybrid HSE06 unless a key names another functional. The film is modelled by 6 periodic cells, with no surface, which were chosen from 8 for a low energy and a wide gap. First the learned potential PET-MAD-S 1.6 quenched them from the melt at about 60 K/ps, with springs to keep hot anions from pairing. r²SCAN then aged each by keeping whichever of over 100 local disturbances lowered it, and r²SCAN+rVV10 relaxed it to zero stress. Plain r²SCAN then relaxed its atoms once more. Each site is a random Al atom of a cell. The film only relaxes about the defect, and isn't melted or annealed with it, so an impurity that was there during growth may be bonded otherwise. Our plane-wave PAW DFT code relaxed each charge at fixed volume and spin, first in r²SCAN (500 eV) from distorted starts and from the neighbouring charges' structures, and then in HSE06 (450 eV) from the best of those, at the k-point (¼, ¼, ¼), with Γ too for the band edges. Spin–orbit coupling and zero-point motion are left out. Charged cells have Kumagai and Oba's correction, and vertical levels that of Gake et al., both in our own code, with the film's dielectric constants from perturbation theory in r²SCAN, at Γ in one to three of its cells.", "known_error": "In our tests, mostly on vacancies, H and main-group guests in oxides and nitrides, a site's thermodynamic level in HSE06 moved by 0.05 eV in VASP at the same structures (root mean square), by 0.2 in a cell four times as large, and by 0.2 with 60% more starts, which moved a mean of six sites by 0.1. Most hardly moved, and a few by 1 eV or more. Those starts moved HSE06's vertical levels by 0.4 eV, and formation energies in both HSE06 and r²SCAN by 0.2, apart from two sites in Si₃N₄. Where we compared them, HSE06's gaps of such cells lay from about 1.5 eV under measured ones (SiO₂ and AlN) to about 1 over (Nb₂O₅), so whether a level near an edge is in a real film's gap isn't settled.", "check_against_measurements": "In HSE06, eleven vertical levels in amorphous oxides were 0.9 eV from measured absorption, photoemission and detrapping energies (root mean square), which misses our bar of 0.6, though an absorption also has the attraction that these leave out. The error in a change was 1.2 eV, against 2.1 for predicting none. HSE06's thermodynamic levels in two silicate glasses failed against redox potentials in melts: under 80% of pairs were in order, and changes were worse than predicting none. A melt compensates each charge and these cells don't, and the errors follow the defect's charge, by about 1 eV for each unit.", "definitions": "A level is the Fermi level at which two relaxed charges are equal in energy, whatever barrier lies between them. A vertical level keeps the atoms of its first charge, and has no attraction between electron and hole. Each method's edges are its own highest filled and lowest empty levels of the same cell with nothing added. They can be tail states, and they and the film's own traps can lie on the miscoordinated atoms that a fast quench leaves. U is the level at which a charge gains an electron less that at which it loses one. It is given only at sites where every carrier is on or beside the defect, and the spin on the Au changes in both steps with no bond between anions made or broken, so its mean needn't be the difference of the mean levels. A carrier counts as spread if under about half of it lies in a sphere of 15 atoms' volume. So small a cell can't hold a shallow, hydrogen-like state. A state with no unpaired electron is spin-restricted. Each method has its own state of each charge, which is the lowest that it found, except that one with a spread carrier has to be 0.7 eV lower to count, and one with a carrier trapped elsewhere 0.5 eV. Charges that weren't tried can be lower, as the film itself can trap further carriers. A bond is any contact within 0.45 Å of the covalent radii's sum that no third atom bridges at over 80°. Formation energies have the Fermi level at the method's own valence edge, and exchange atoms with fcc Au and fcc Al. They leave out what the glass itself gained, where undoing the defect shows a gain. If the Au held all the change, its formal valence would be the charge plus 3. An atom's spin or share is that in its Voronoi cell.", "charges_tried": ["+1", "0", "−1", "−2"], "site": "3 of 6", "place_angstrom": [1.55, 4.8, 7.58], "bonds_of_the_Al_that_was_there_in_r2scan": "O at 1.73, O at 1.75, O at 1.76, O at 1.79 Å", "the_host_cells_atoms_by_number_of_bonds_in_r2scan": {"Al": {"4": 24, "5": 19, "6": 1}, "O": {"2": 4, "3": 59, "4": 3}}, "structure_before_relaxing_made_from_the_r2scan_host": {"lattice_angstrom": [[10.36, -0.039, 0.271], [-0.034, 10.699, -0.003], [0.277, 0.0, 10.578]], "positions_angstrom": {"Al1": [6.64, 3.49, 2.89], "Al2": [4.87, 0.6, 7.61], "Al3": [2.27, 4.06, 1.76], "Al4": [3.29, 3.56, 9.6], "Al5": [0.26, 8.84, 6.88], "Al6": [3.86, 2.22, 3.16], "Al7": [3.17, 7.87, 3.93], "Al8": [5.97, -0.2, 2.23], "Al9": [10.06, 8.43, 10.14], "Al10": [8.07, 2.17, 9.55], "Al11": [4.71, -0.04, 4.65], "Al12": [8.14, 10.13, 8.16], "Al13": [0.46, 6.26, 5.13], "Al14": [3.46, 5.35, 4.43], "Al15": [5.37, 5.02, 0.51], "Al16": [7.13, 4.72, 5.48], "Al17": [10.1, 0.79, 10.67], "Al18": [1.89, 7.46, 0.78], "Al19": [8.29, 7.27, 4.02], "Al20": [7.85, 9.95, 4.78], "Al21": [5.95, 6.98, 3.01], "Al22": [2.87, 0.37, 9.79], "Al23": [0.23, 5.87, 2.11], "Al24": [1.54, 1.74, 7.71], "Al25": [4.91, 2.13, 0.48], "Al26": [2.73, 7.64, 8.69], "Al27": [7.89, 6.03, 0.9], "Al28": [6.01, 8.45, 6.64], "Al29": [8.56, 1.35, 2.71], "Al30": [9.77, 3.57, 4.16], "Al31": [2.48, 9.98, 6.29], "Al32": [5.62, 10.11, 9.77], "Al33": [0.95, 1.42, 2.79], "Al34": [4.57, 7.96, 0.97], "Al35": [2.71, 10.08, 2.18], "Al36": [9.54, 3.67, 7.27], "Al37": [4.51, 5.61, 7.4], "Al38": [10.14, 9.27, 2.44], "Al39": [4.81, 3.06, 5.75], "Al40": [7.15, 7.49, 9.43], "Al41": [9.93, 0.85, 5.75], "Al42": [10.46, 4.06, 10.46], "Al43": [6.22, 3.58, 8.28], "O44": [9.73, 6.1, 3.99], "O45": [8.01, 3.18, 8.09], "O46": [0.76, 10.31, 5.93], "O47": [9.71, 9.16, 8.56], "O48": [5.12, 10.07, 6.33], "O49": [7.03, 6.0, 4.34], "O50": [5.39, 2.39, 2.24], "O51": [5.5, 8.72, 2.36], "O52": [8.98, 8.91, 3.73], "O53": [2.1, 6.56, 4.51], "O54": [1.24, 0.91, 9.28], "O55": [1.8, 3.81, 10.6], "O56": [6.08, 3.57, 4.6], "O57": [1.96, 5.85, 1.54], "O58": [8.75, 4.0, 5.64], "O59": [3.99, 3.88, 0.65], "O60": [2.33, 10.07, 0.54], "O61": [8.89, 0.64, 4.27], "O62": [9.52, 5.29, 1.0], "O63": [4.83, 7.33, 7.3], "O64": [8.72, 0.54, 9.47], "O65": [9.81, 9.76, 0.74], "O66": [3.24, 9.4, 4.8], "O67": [7.5, 0.5, 1.72], "O68": [6.82, 5.84, 10.0], "O69": [4.52, 6.76, 4.11], "O70": [0.61, 4.18, 2.72], "O71": [6.48, 0.24, 8.48], "O72": [6.27, 4.9, 6.99], "O73": [6.35, -0.06, 4.04], "O74": [3.4, 4.04, 3.31], "O75": [10.36, 2.04, 7.15], "O76": [5.26, 6.37, 12.15], "O77": [8.5, 10.51, 6.46], "O78": [2.94, 0.8, 7.09], "O79": [3.82, 1.87, 9.85], "O80": [7.62, 7.09, 2.31], "O81": [2.41, 2.12, 2.14], "O82": [4.13, 1.72, 4.85], "O83": [1.13, 10.33, 2.92], "O84": [2.72, 6.01, 7.96], "O85": [10.08, 7.45, 6.29], "O86": [6.79, 4.61, 1.56], "O87": [3.88, 4.59, 5.97], "O88": [6.04, 8.53, 10.32], "O89": [5.19, 0.34, 0.63], "O90": [4.09, 0.24, 2.92], "O91": [7.08, 8.35, 5.21], "O92": [0.41, 2.14, 4.32], "O93": [2.04, 8.68, 7.39], "O94": [2.98, 8.29, 2.2], "O95": [10.09, 1.34, 1.84], "O96": [8.33, 3.04, 3.17], "O97": [6.45, 2.78, 9.97], "O98": [4.09, 10.17, 8.88], "O99": [7.21, 8.49, 7.98], "O100": [10.36, 4.52, 8.72], "O101": [8.67, 7.4, 10.3], "O102": [3.35, 7.56, -0.3], "O103": [0.7, 4.76, 6.04], "O104": [5.34, 2.32, 7.24], "O105": [2.33, 3.29, 8.04], "O106": [1.25, 7.65, 9.76], "O107": [4.68, 4.48, 8.83], "O108": [9.48, 2.62, 10.47], "O109": [10.73, 7.66, 2.03], "Au110": [1.55, 4.8, 7.58]}}, "gap_in_hse06_ev": 5.53, "gap_in_r2scan_ev": 4.41, "levels": [{"charges": "+1/0", "above_valence_edge_in_hse06_ev": 1.14, "below_conduction_edge_in_hse06_ev": 4.38, "above_valence_edge_in_r2scan_ev": 0.23, "notes_on_hse06": ["Here a carrier lies mainly on the film's atoms beyond the defect's first neighbours at charge +1, in a trap that the film has anyway or that the defect made."]}, {"charges": "0/−1", "above_valence_edge_in_hse06_ev": 1.61, "below_conduction_edge_in_hse06_ev": 3.92, "above_valence_edge_in_r2scan_ev": 0.96}, {"charges": "−1/−2", "above_valence_edge_in_hse06_ev": 2.52, "below_conduction_edge_in_hse06_ev": 3.0, "above_valence_edge_in_r2scan_ev": 1.75}], "vertical_levels": [{"from_charge": "0", "to_charge": "−1", "above_valence_edge_in_hse06_ev": 4.58, "below_conduction_edge_in_hse06_ev": 0.94}, {"from_charge": "−1", "to_charge": "0", "above_valence_edge_in_hse06_ev": 0.13, "below_conduction_edge_in_hse06_ev": 5.39}, {"from_charge": "−1", "to_charge": "−2", "above_valence_edge_in_hse06_ev": 3.92, "below_conduction_edge_in_hse06_ev": 1.6}, {"from_charge": "−2", "to_charge": "−1", "above_valence_edge_in_hse06_ev": 1.25, "below_conduction_edge_in_hse06_ev": 4.28}], "u_by_charge_in_hse06_ev": {"−1": 0.91}, "states_in_hse06": [{"charge": "+1", "unpaired_electrons": 1, "carriers": "some trapped elsewhere in the film", "lowest_of_the_charges_tried_at_fermi_levels": "below 1.14 eV", "formation_energy_in_r2scan_ev": 9.01, "correction_included_in_hse06_ev": 0.45, "bonds_of_the_added_Au": "O at 1.94, O at 1.97, O at 2.01, O at 2.20 Å", "atoms_with_most_spin": [{"atom": "O51", "spin": 0.84, "from_the_added_atom_angstrom": 7.7, "bonds": "Al at 1.86, Al at 1.91 Å"}, {"atom": "O88", "spin": 0.1, "from_the_added_atom_angstrom": 6.3, "bonds": "Al at 1.73, Al at 1.77, Al at 1.82 Å"}], "other_minima": [{"uncorrected_energy_over_this_in_hse06_ev": 0.58, "unpaired_electrons": 1}, {"uncorrected_energy_over_this_in_hse06_ev": 0.91, "unpaired_electrons": 1, "carriers": "on or beside the defect"}], "unpaired_electrons_tried_in_either_method": [1, 3], "starts": {"HSE06": 3, "r²SCAN": 18}, "largest_force_ev_per_angstrom": 0.008, "relaxed_positions_of_atoms_that_moved_over_0.15_angstrom": {"Al1": [6.74, 3.11, 2.87], "Al4": [3.18, 3.68, 9.6], "Al5": [0.45, 8.69, 7.07], "Al6": [3.7, 2.25, 3.23], "Al7": [3.41, 7.77, 3.95], "Al8": [5.85, 0.33, 2.23], "Al10": [7.82, 2.04, 9.78], "Al14": [2.73, 4.93, 4.7], "Al16": [7.26, 4.49, 5.46], "Al19": [8.15, 7.31, 3.98], "Al21": [6.01, 6.14, 3.0], "Al25": [4.68, 2.26, 0.5], "Al26": [2.88, 7.73, 8.68], "Al27": [7.92, 6.19, 0.85], "Al29": [8.76, 1.61, 2.88], "Al30": [10.11, 3.63, 4.43], "Al36": [9.26, 3.29, 7.46], "Al37": [4.59, 5.56, 7.28], "Al42": [10.32, 4.02, 10.52], "Al43": [6.08, 3.5, 8.3], "O44": [9.78, 6.39, 4.04], "O45": [7.77, 2.82, 8.19], "O46": [0.69, 10.02, 5.85], "O49": [7.19, 5.83, 4.42], "O50": [5.15, 2.36, 2.27], "O51": [5.64, 9.16, 1.91], "O52": [8.88, 8.93, 3.6], "O56": [6.21, 3.32, 4.61], "O58": [8.91, 3.97, 5.88], "O59": [3.86, 3.96, 0.65], "O63": [5.12, 7.24, 7.42], "O64": [8.6, 0.45, 9.66], "O67": [7.3, 1.45, 2.02], "O69": [4.84, 6.89, 4.07], "O72": [6.27, 4.68, 6.93], "O74": [3.24, 4.01, 3.35], "O79": [3.69, 1.96, 9.82], "O80": [7.48, 7.02, 2.32], "O84": [2.91, 6.25, 7.67], "O85": [10.62, 6.91, 6.97], "O86": [6.53, 4.59, 1.93], "O89": [5.31, 0.58, 0.51], "O91": [7.22, 8.33, 5.27], "O92": [0.53, 2.0, 4.32], "O93": [2.2, 8.82, 7.46], "O96": [8.53, 3.24, 3.44], "O97": [6.32, 3.01, 10.14], "O100": [9.97, 4.35, 8.7], "O103": [1.02, 4.59, 5.2], "O105": [2.13, 3.52, 8.09], "O108": [9.34, 2.58, 10.52], "Au110": [1.23, 5.3, 7.79]}}, {"charge": "0", "unpaired_electrons": 0, "carriers": "on or beside the defect", "lowest_of_the_charges_tried_at_fermi_levels": "above 1.14 eV and below 1.61 eV", "formation_energy_in_r2scan_ev": 9.25, "bonds_of_the_added_Au": "O at 1.95, O at 1.97, O at 2.04, O at 2.08 Å", "unpaired_electrons_tried_in_either_method": [0, 2], "starts": {"HSE06": 1, "r²SCAN": 16}, "largest_force_ev_per_angstrom": 0.03, "relaxed_positions_of_atoms_that_moved_over_0.15_angstrom": {"Al5": [0.38, 8.96, 6.94], "Al18": [1.87, 7.32, 0.67], "Al24": [1.55, 1.89, 7.74], "Al26": [3.45, 8.07, 8.44], "Al28": [6.12, 8.56, 6.67], "Al31": [2.51, 10.14, 6.27], "O63": [4.97, 7.47, 7.47], "O79": [3.89, 1.8, 9.74], "O84": [2.9, 6.48, 7.77], "O85": [10.21, 7.66, 6.25], "O93": [2.14, 8.91, 7.47], "O98": [4.09, 9.97, 8.85], "O100": [9.91, 4.7, 8.94], "O103": [0.58, 4.98, 6.4], "O105": [2.25, 3.38, 8.14], "O106": [1.09, 7.22, 9.73], "Au110": [1.11, 5.85, 8.17]}}, {"charge": "−1", "unpaired_electrons": 1, "carriers": "on or beside the defect", "lowest_of_the_charges_tried_at_fermi_levels": "above 1.61 eV and below 2.52 eV", "formation_energy_in_r2scan_ev": 10.21, "correction_included_in_hse06_ev": -0.1, "bonds_of_the_added_Au": "O at 2.01, O at 2.01, O at 2.20 Å", "atoms_with_most_spin": [{"atom": "Au110", "spin": 0.54}, {"atom": "O105", "spin": 0.23, "from_the_added_atom_angstrom": 2.2, "bonds": "Al at 1.75, Al at 1.81, Au at 2.20 Å"}], "unpaired_electrons_tried_in_either_method": [1], "starts": {"HSE06": 1, "r²SCAN": 19}, "largest_force_ev_per_angstrom": 0.042, "relaxed_positions_of_atoms_that_moved_over_0.15_angstrom": {"Al1": [6.73, 3.08, 2.87], "Al6": [3.69, 2.28, 3.3], "Al7": [3.4, 7.72, 3.93], "Al8": [5.74, 0.3, 2.25], "Al10": [7.87, 2.08, 9.86], "Al14": [2.73, 4.95, 4.78], "Al16": [7.31, 4.48, 5.42], "Al21": [6.01, 6.13, 2.98], "Al25": [4.7, 2.28, 0.53], "Al26": [2.73, 7.81, 8.75], "Al27": [7.91, 6.3, 0.74], "Al28": [6.25, 8.44, 6.64], "Al29": [8.79, 1.63, 2.85], "Al30": [10.13, 3.63, 4.41], "Al33": [1.09, 1.25, 2.73], "Al35": [3.0, 9.87, 2.19], "Al36": [9.34, 3.32, 7.49], "Al37": [4.68, 5.57, 7.36], "Al39": [4.96, 3.1, 5.83], "Al40": [6.98, 7.41, 9.15], "Al43": [6.13, 3.45, 8.33], "O44": [9.77, 6.33, 3.95], "O45": [7.85, 2.85, 8.25], "O46": [0.72, 10.14, 5.79], "O47": [9.82, 9.36, 8.55], "O49": [7.21, 5.85, 4.4], "O50": [5.13, 2.36, 2.29], "O51": [4.92, 9.34, 1.93], "O52": [8.91, 8.95, 3.56], "O53": [2.2, 6.67, 4.63], "O56": [6.24, 3.32, 4.61], "O58": [8.93, 3.93, 5.88], "O59": [3.86, 3.97, 0.64], "O63": [5.65, 7.06, 7.6], "O64": [8.61, 0.5, 9.69], "O67": [7.28, 1.44, 2.06], "O69": [4.82, 6.81, 4.09], "O72": [6.28, 4.55, 6.88], "O74": [3.22, 4.04, 3.4], "O80": [7.45, 7.05, 2.27], "O83": [1.24, 10.21, 2.87], "O84": [3.11, 6.4, 7.76], "O85": [10.27, 7.2, 6.62], "O86": [6.47, 4.58, 1.98], "O89": [5.39, 0.63, 0.5], "O90": [3.91, 0.43, 3.07], "O91": [7.24, 8.35, 5.2], "O92": [0.55, 1.99, 4.27], "O94": [2.86, 8.1, 2.27], "O96": [8.54, 3.25, 3.42], "O97": [6.35, 3.02, 10.18], "O99": [7.42, 8.64, 7.95], "O100": [10.07, 4.36, 8.72], "O101": [8.61, 7.51, 10.11], "O103": [0.99, 4.62, 5.2], "O104": [5.25, 2.23, 7.34], "O108": [9.39, 2.59, 10.59], "O109": [10.62, 7.64, 1.87], "Au110": [1.41, 5.34, 7.92]}}, {"charge": "−2", "unpaired_electrons": 0, "carriers": "on or beside the defect", "lowest_of_the_charges_tried_at_fermi_levels": "above 2.52 eV", "formation_energy_in_r2scan_ev": 11.96, "correction_included_in_hse06_ev": 0.28, "bonds_of_the_added_Au": "O at 2.03, O at 2.05 Å", "unpaired_electrons_tried_in_either_method": [0, 2], "starts": {"HSE06": 1, "r²SCAN": 15}, "largest_force_ev_per_angstrom": 0.032, "relaxed_positions_of_atoms_that_moved_over_0.15_angstrom": {"Al1": [6.74, 3.09, 2.87], "Al4": [3.19, 3.58, 9.48], "Al6": [3.7, 2.3, 3.31], "Al7": [3.42, 7.7, 3.93], "Al8": [5.74, 0.31, 2.26], "Al10": [7.92, 2.13, 9.84], "Al12": [8.17, 10.27, 8.17], "Al14": [2.72, 4.95, 4.8], "Al16": [7.33, 4.47, 5.41], "Al21": [6.03, 6.14, 2.98], "Al25": [4.73, 2.29, 0.54], "Al26": [2.7, 7.84, 8.76], "Al27": [7.95, 6.31, 0.73], "Al28": [6.28, 8.43, 6.64], "Al29": [8.81, 1.64, 2.84], "Al30": [10.14, 3.67, 4.38], "Al31": [2.42, 9.91, 6.16], "Al33": [1.1, 1.27, 2.73], "Al35": [3.01, 9.87, 2.22], "Al36": [9.41, 3.36, 7.48], "Al37": [4.69, 5.58, 7.37], "Al39": [4.97, 3.11, 5.84], "Al40": [6.99, 7.41, 9.14], "Al43": [6.15, 3.43, 8.32], "O44": [9.77, 6.26, 3.92], "O45": [7.89, 2.89, 8.24], "O46": [0.71, 10.18, 5.77], "O47": [9.81, 9.39, 8.54], "O48": [5.24, 9.97, 6.35], "O49": [7.22, 5.85, 4.41], "O50": [5.15, 2.35, 2.3], "O51": [4.93, 9.34, 1.94], "O52": [8.93, 8.95, 3.58], "O53": [2.2, 6.68, 4.65], "O56": [6.25, 3.31, 4.6], "O58": [8.94, 3.92, 5.87], "O60": [2.43, 10.14, 0.64], "O63": [5.76, 7.02, 7.61], "O64": [8.62, 0.53, 9.68], "O67": [7.3, 1.45, 2.06], "O69": [4.84, 6.82, 4.08], "O72": [6.29, 4.52, 6.87], "O74": [3.23, 4.05, 3.41], "O78": [2.94, 0.65, 7.02], "O80": [7.48, 7.04, 2.28], "O82": [4.18, 1.78, 4.98], "O83": [1.24, 10.22, 2.89], "O84": [3.21, 6.5, 7.74], "O86": [6.46, 4.58, 1.98], "O89": [5.41, 0.62, 0.52], "O90": [3.92, 0.43, 3.09], "O91": [7.24, 8.35, 5.19], "O92": [0.54, 2.02, 4.25], "O94": [2.86, 8.1, 2.29], "O96": [8.55, 3.27, 3.41], "O97": [6.39, 3.02, 10.17], "O99": [7.43, 8.67, 7.96], "O100": [10.1, 4.44, 8.68], "O101": [8.62, 7.54, 10.1], "O103": [0.98, 4.63, 5.18], "O104": [5.27, 2.21, 7.33], "O105": [2.39, 3.16, 7.99], "O106": [1.25, 7.85, 9.79], "Au110": [1.44, 5.53, 7.93]}}]}